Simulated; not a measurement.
{"formula": "LaZrNi2", "space_group": "P4/mmm", "property": "electric field gradients and quadrupole couplings", "method": {"name": "r²SCAN", "program": "our DFT code", "known_error": "In our tests on 74 crystals, 83 quadrupole couplings of various elements lay typically 10% from the measured ones, and within 25% four times in five, though small ones can be far off."}, "notes": ["The gradients are for atoms at rest. Vzz is the tensor's principal value of largest size. A coupling is the size of eQVzz/h, for the isotope's tabulated quadrupole moment Q (Stone, IAEA, INDC(NDS)-0833, 2021).", "The gradient at Ni is less sure than the known error says. In our repeats of gradients over 0.3 × 10²¹ V/m² that passed our other checks, our DFT code's and VASP's sizes differed by over a quarter at 17 of 48 sites of Ni and 12 of 44 of Ir, against 4% of all others."], "caution": "Some of these results are doubtful; see the notes after them.", "values": {"sites": {"La": {"Vzz_1e21_V_per_m2": -22.9, "asymmetry": 0.0, "Vzz_axis": "along c (towards a neighbouring Zr)", "isotope": "139La", "quadrupole_coupling_size_MHz": 114, "highest_NQR_line_MHz": 24.5}, "Zr": {"Vzz_1e21_V_per_m2": 8.57, "asymmetry": 0.0, "isotope": "91Zr", "quadrupole_coupling_size_MHz": 36.5, "highest_NQR_line_MHz": 10.9}, "Ni": {"Vzz_1e21_V_per_m2": -3.73, "asymmetry": 0.0, "isotope": "61Ni", "quadrupole_coupling_size_MHz": 14.6, "highest_NQR_line_MHz": 7.3}}}, "structure": {"cell": {"a": 3.277, "c": 7.079}, "sites": [["La", "1a", 0, 0, 0], ["Zr", "1b", 0, 0, 0.5], ["Ni", "2h", 0.5, 0.5, 0.3099]], "relaxed_in": "r²SCAN", "starting_structure": "a calculated one from the Alexandria database"}, "ground_state": {"method": "r²SCAN", "program": "our DFT code", "energy_above_hull_meV_per_atom": 84, "magnetic_order": "none"}, "notes_on_the_results": {"notes": ["At Zr and Ni, a coarser mesh of k-points may change the gradient by up to a quarter, or by 0.04 × 10²¹ V/m² where it is small."]}, "run_times": {"this_property": ["Our DFT code, r²SCAN single point with electric field gradients (4 atoms, 12,672 k-points): 25 s on 16 vCPUs (Intel Xeon).", "Our DFT code, r²SCAN single point with electric field gradients (4 atoms, 5,184 k-points): 67 s on 4 vCPUs (Intel Xeon).", "Together these used 11 vCPU-minutes."]}}